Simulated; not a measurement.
{"formula": "RbCrSnCl6", "space_group": "P312", "property": "refractive index and optical absorption", "method": {"name": "r²SCAN+U+rVV10 by independent particles, moved to HSE06's gap, without excitons, local fields, phonons or spin–orbit coupling", "program": "dft", "known_error": "We have no test on magnets, and in our tests on 54 other crystals with direct gaps over 1.2 eV, it missed the refractive index measured below the gap by 3% on average."}, "notes": ["In a magnet one shift for all transitions is crude, and those within an ion's own shell, which colour many such crystals, are missing.", "The onsets share the error of HSE06's gap. In our tests on 44 magnetic insulators of 3d metals, HSE06 missed the measured gap, mostly an edge of absorption, by 0.7 eV on average, and was usually too wide.", "The remaining notes are on the crystal's structure and ground state.", "In our tests on five chlorides and bromides, the gap in r²SCAN with a U was up to 1.5 eV too narrow.", "r²SCAN+U+rVV10 can choose the wrong magnetic order, or give one to a crystal that really has none."], "caution": "Some of these results are doubtful; see the notes after them.", "structure": {"cell": {"a": 6.868, "c": 6.767}, "sites": [["Rb", "1a", 0, 0, 0], ["Cr", "1d", "1/3", "2/3", 0.5], ["Sn", "1f", "2/3", "1/3", 0.5], ["Cl", "6l", 0.0506, 0.3922, 0.2944]], "relaxed_in": "r²SCAN+U+rVV10 (U = 1 eV on Cr)", "starting_structure": "a calculated one from the Alexandria database"}, "values": {"refractive_index_at_long_wavelengths": 1.84, "electronic_permittivity": 3.38, "refractive_index_at_589_nm": 1.9, "refractive_index_at_589_nm_by_polarisation": {"across c": 1.93, "along c": 1.84}, "birefringence_at_long_wavelengths": 0.078, "birefringence_at_589_nm": 0.095, "abbe_number": 17, "onset_of_direct_absorption_at_1_per_μm_eV": 2.82, "onset_above_band_gap_eV": 0.08, "onset_of_direct_absorption_at_10_per_μm_eV": 4.14, "direct_absorption_at_589_nm_per_μm": 0, "efficiency_of_an_ideal_solar_cell_0.5_μm_thick_by_direct_absorption_percent": 1.9}, "ground_state": {"method": "r²SCAN+U+rVV10", "program": "dft", "energy_above_hull_meV_per_atom": 72, "magnetic_order": "antiferromagnetic"}, "notes_on_the_results": {"notes": ["Every transition is moved up by 0.91 eV, which makes the least direct gap 2.77 eV, as in HSE06. The band gap in HSE06 is 2.74 eV, and without phonons nothing is absorbed between the two.", "The transition across r²SCAN+U+rVV10's least direct gap is forbidden or nearly so: its Kane energy 2|p|²/m is under 0.01 eV. The first transition at that point whose mean Kane energy is 1 eV or more lies 2.76 eV higher.", "Some polarisation reaches 1 per μm at 2.79 eV, but from 2.94 to 4.08 eV none does, and only at 4.10 eV do they all. By axis, it is first reached at 2.81 eV across c and 4.10 eV along c. In between, the strongest absorption falls back to 0.00 per μm, at 3.27 eV.", "Up to 10 eV, the mean ε₂, smoothed by 0.1 eV, has 5 peaks, of which the lowest in energy and the most prominent are 2.8 at 4.2 eV, 3.2 at 5.1 eV, 5.3 at 5.8 eV and 3.7 at 7.7 eV.", "Sunlight (AM1.5G) offers 3.6 mA/cm² above the band gap of 2.74 eV, of which a film 500 nm thick on a mirror, with no reflection at its front, absorbs 0.8. With only the radiative loss of a perfect absorber with that gap, a film's efficiency would be 1.9%.", "The order of its spins splits polarisations that the given structure makes alike, so the spread of the onsets is unsure, and the birefringence may owe something to that order.", "A weaker band lies below the main absorption, and the onset at 1 per μm may be either's."]}, "run_times": {"this_property": ["HSE06 single point with band energies (18 atoms, 18 k-points, bands at 4 k-points, spin-polarised): 95 s on 16 vCPUs (Intel Xeon).", "r²SCAN+U+rVV10 single point with independent-particle optics (18 atoms, 96 k-points, 186 bands, k·p interpolation between the k-points, spin-polarised): 3.0 min on 16 vCPUs (Intel Xeon).", "r²SCAN+U+rVV10 single point with independent-particle optics (18 atoms, 96 k-points, 1 k-point for the optics, 45 empty bands, spin-polarised): 1.8 min on 16 vCPUs (Intel Xeon).", "Together these used 1.7 vCPU-hours."]}}